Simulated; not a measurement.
{"formula": "Pd3Sn", "space_group": "Pm-3m", "property": "relaxed structure and formation energy", "method": {"name": "r²SCAN", "program": "dft", "known_error": "On alloys and other crystals with few anions or none in our tests, it missed measured formation enthalpies by 0.05 eV per atom and volumes by 1.5% on average."}, "notes": ["A learned potential took the relaxation's first steps, and DFT finished it. No distortion of lower symmetry was looked for, except any that an order of spins or orbitals brings, so the crystal may be unstable against one.", "The hull is built from a list of measured and predicted phases of these elements, in the same method. Most of those were relaxed by a learned potential and then loosely by DFT, which in a few left the potential's cell as it was.", "In our tests the cohesive energies of 22 transition metals missed by 0.4 eV per atom on average, and a compound carries its elements' errors in proportion.", "The states at the Fermi level are averaged over about 0.1 eV.", "r²SCAN puts grey tin, the reference for Sn, about 0.1 eV per atom too far below white tin, the metal (against the real difference in Mehl et al., arXiv:2010.07168). So a metal's formation energy can be about 0.1 eV too high for each Sn atom, as our fit to measured intermetallics also finds, with a wide scatter. That changes its energy above the hull only where elemental Sn is a competing phase."], "structure": {"cell": {"a": 4.002}, "sites": [["Pd", "3c", 0, 0.5, 0.5], ["Sn", "1a", 0, 0, 0]], "relaxed_in": "r²SCAN", "before_relaxation": {"source": "a measured one from the Crystallography Open Database", "space_group": "Pm-3m", "cell": {"a": 3.967}, "sites": [["Pd", "3c", 0, 0.5, 0.5], ["Sn", "1a", 0, 0, 0]]}}, "values": {"formation_energy_eV_per_atom": -0.5, "energy_above_hull_meV_per_atom": 0, "cohesive_energy_eV_per_atom": 4.39, "band_gap_eV": 0.0, "states_at_fermi_level_per_eV_per_atom": 0.21, "unenhanced_sommerfeld_coefficient_mJ_per_K2_per_mol_of_atoms": 0.49, "density_g_per_cm3": 11.35, "volume_Å3_per_atom": 16.02, "magnetic_order": "none", "formation_energy_with_spin_orbit_eV_per_atom": -0.495, "band_gap_with_spin_orbit_eV": 0.0, "states_at_fermi_level_with_spin_orbit_per_eV_per_atom": null, "dimensions_of_bonding": 3, "is_polar": false, "nearest_neighbours_Å": {"Pd–Pd": 2.83, "Pd–Sn": 2.83}, "neighbours": {"Pd": "8 Pd at 2.83 Å and 4 Sn at 2.83 Å [cuboctahedron]", "Sn": "12 Pd at 2.83 Å [cuboctahedron]"}, "lowest_mixture_of_other_formulas": [{"formula": "Pd25Sn9", "space_group": "P-3", "share_of_atoms": 0.85, "formation_energy_eV_per_atom": -0.478, "structure_is_by_analogy": true}, {"formula": "Pd5Sn", "space_group": "Cmme", "share_of_atoms": 0.15, "formation_energy_eV_per_atom": -0.353, "structure_is_by_analogy": true}], "energy_above_that_mixture_meV_per_atom": -41}, "measured": ["Measured at an unlisted temperature: a = 3.967 Å (Shelton et al., The Canadian Mineralogist 19, 599, 1981; COD 9004160). The relaxed volume is 2.7% larger.", "Measured: volume 15.61 Å³/atom (diffraction).", "Measured: volume 15.71 Å³/atom (diffraction)."], "notes_on_the_results": {"notes": ["The values with spin–orbit coupling rest on a further run, with no atom moved. All the others leave it out. The states vary steeply with energy near the Fermi level, so their average can be far from the density at that level itself.", "The formation energy is relative to fcc Pd (ferromagnetic in r²SCAN, unlike the real metal; the moments lower it by about 10 meV per atom) and grey Sn.", "Learned potentials relaxed some other structures of this formula and put them higher, and DFT didn't calculate them, so one may still be lower. The nearest are in space groups Pmmn and P6_3/mmc, and are estimated to lie about 25 and 30 meV per atom higher.", "The relaxed crystal is itself among the listed phases, one from the Materials Project, and the Materials Project or the COD lists a sample in its space group.", "No lower state came from starting with parallel spins.", "Its electrons could fill whole bands, but these overlap the next by at least 0.70 eV."]}, "run_times": {"relaxation_and_ground_state": ["r²SCAN single point, 4 runs (4 atoms): from 2 s (500 k-points, light settings) to 6 s (500 k-points, spin-polarised, light settings) on 4 vCPUs (Intel Xeon), summing to 17 s.", "r²SCAN relaxation, 2 runs (4 atoms, 4 steps): 7 s (9×9×9 k-mesh) and 20 s (3,456 k-points) on 4 vCPUs (Intel Xeon).", "r²SCAN single point with band energies, 4 runs (4 atoms, 686 k-points): from 2 s (bands at 9 k-points) to 11 s (bands at 386 k-points) on 4 vCPUs (Intel Xeon), summing to 22 s.", "r²SCAN single point with density of states (4 atoms, 2,000 k-points): 5 s on 4 vCPUs (Intel Xeon).", "r²SCAN+SOC single point with density of states (4 atoms, 2,000 k-points): 17 s on 16 vCPUs (Intel Xeon).", "Together these used 9.3 vCPU-minutes."]}}